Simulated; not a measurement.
{"formula": "Mg2AgAu5", "space_group": "I4/mmm", "property": "band gap", "method": {"name": "HSE06, without phonons or spin–orbit coupling", "program": "dft", "known_error": "In our tests HSE06 closed several narrow gaps, of up to 0.3 eV, and an optical one of 0.75 eV. A zero can also be false where the real crystal has a lower symmetry."}, "structure": {"cell": {"a": 5.865, "c": 8.038}, "sites": [["Mg", "4c", 0, 0.5, 0], ["Ag", "2a", 0, 0, 0], ["Au", "2b", 0, 0, 0.5], ["Au", "8f", 0.25, 0.25, 0.25]], "relaxed_in": "r²SCAN", "starting_structure": "a calculated one from the Alexandria database"}, "values": {"band_gap_eV": 0.0, "band_gap_with_spin_orbit_eV": null}, "ground_state": {"method": "r²SCAN", "program": "dft", "energy_above_hull_meV_per_atom": 21, "band_gap_eV": 0.0, "band_gap_with_spin_orbit_eV": 0.0, "magnetic_order": "none"}, "notes_on_the_results": {"notes": ["HSE06 with spin–orbit coupling wasn't run, since so plain a metal would have no gap with it either.", "The remaining notes are on the crystal's structure and ground state.", "The crystal's relaxation began in space group Fmmm with 8 atoms in the primitive cell, and ended within 0.03 Å of the higher symmetry of space group I4/mmm."]}, "run_times": {"this_property": ["HSE06 single point with band energies (8 atoms, 5×5×5 k-mesh, bands at 12 k-points): 24 s on 16 vCPUs (AMD EPYC)."]}}